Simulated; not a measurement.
{"formula": "MgTi2(PO4)3", "space_group": "R-3c", "property": "effective masses", "method": {"name": "r²SCAN+U without spin–orbit coupling or phonons, as the bare bands' conductivity masses, averaged over each edge's carriers at 300 K", "program": "The DFT code and BoltzTraP2 26.3.1"}, "notes": ["A carrier's mass is the harmonic mean over directions.", "The distance to the next band is the least at one k-point, among the states within 0.1 eV of the edge.", "A density-of-states mass is that of one band with both spins which would hold as many carriers.", "The moments are held in their order, which a real crystal may have lost at 300 K. Another order, even of nearly the same energy, can halve or double a heavy mass.", "These masses can depend strongly on the U, and with the same U two codes differed by a quarter in one of our tests. Real carriers in such a crystal may hop as small polarons, which are left out.", "Coordinates of k are in the reciprocal axes of the conventional cell.", "The remaining notes are on the crystal's structure and ground state.", "r²SCAN+U can choose the wrong magnetic order, or give one to a crystal that really has none.", "A U can give moments to a compound with one d electron that really has none, as it does the metal SrVO₃, and VO₂, whose ions really pair."], "caution": "Some of these results are doubtful; see the notes after them.", "values": {"electron_mass_mₑ": 15, "electron_masses_by_direction_mₑ": {"in the ab plane": 47, "along c": 6.5}, "electron_density_of_states_mass_mₑ": 11, "effective_density_of_conduction_states_at_300_K_per_cm3": 9.2e+20, "conduction_bottom_at": "near k = (0, 0, 0.96)", "distance_to_the_next_conduction_band_of_its_spin_eV": 0.0, "distance_to_the_conduction_bottom_of_the_other_spin_eV": 1.24, "hole_mass_mₑ": 6.2, "hole_masses_by_direction_mₑ": {"in the ab plane": 9.9, "along c": 3.5}, "hole_density_of_states_mass_mₑ": 5.3, "effective_density_of_valence_states_at_300_K_per_cm3": 3e+20, "valence_top_at": "near k = (0, 0, 0.96)", "distance_to_the_next_valence_band_of_its_spin_eV": 0.0, "distance_to_the_valence_top_of_the_other_spin_eV": 2.75}, "structure": {"cell": {"a": 8.599, "c": 20.505}, "sites": [["Mg", "6b", 0, 0, 0], ["Ti", "12c", 0, 0, 0.144], ["P", "18e", 0.2962, 0, 0.25], ["O", "36f", 0.0086, 0.1984, 0.3107], ["O", "36f", 0.0165, 0.1828, 0.9252]], "relaxed_in": "r²SCAN+U (U = 1.4 eV on Ti)", "starting_structure": "a calculated one from the Materials Project"}, "ground_state": {"method": "r²SCAN+U", "program": "dft", "energy_above_hull_meV_per_atom": 11, "magnetic_order": "ferromagnetic", "kind_of_order_is_decided_in_this_method": false}, "notes_on_the_results": {"notes": ["The gap of these bands, 0.25 eV, is well under HSE06's, 0.46, but HSE06 can overstate the gaps of such compounds, so either may be the nearer.", "The real crystal may be a metal, without these band edges.", "The remaining notes are on the crystal's structure and ground state.", "The magnetic order is undecided, since the lowest states are too close to rank with confidence.", "The gap depends on the order: in r²SCAN+U and on the same k-points, another state, with opposed spins and no net moment, has a gap that is 0.05 eV wider."], "on_the_method": {"known_error": "We have no test on magnets or on bands as narrow as its electrons' and holes', whose masses depend strongly on the functional and the U, and whose real carriers often hop as small polarons."}}, "run_times": {"this_property": ["r²SCAN+U single point with band energies, 7 runs (36 atoms, 98 k-points, spin-polarised): from 16 s (bands at 1 k-point) to 3.2 min (bands at 320 k-points) on 16 vCPUs (AMD EPYC), summing to 10 min.", "BoltzTraP2, band interpolation and Boltzmann transport (36 atoms, 4 bands, 286 irreducible k-points): 8 s on 4 vCPUs (AMD EPYC).", "Together these used 2.8 vCPU-hours."]}}